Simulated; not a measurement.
{"formula": "MgMn2(PO4)2F2", "space_group": "P1", "property": "magnetocrystalline anisotropy and orbital moments", "method": {"name": "r²SCAN with spin–orbit coupling, in the projected form, by second variation, without the spins' canting", "program": "dft", "known_error": "Our tests hardly cover such a crystal, and so don't give its error. r²SCAN has no unique form for spins that can tilt. On 60 random magnets with small cells, in the DFT code but with older PAW data and coarser k-meshes, the spin–orbit part in its multicollinear form, which we trust less, differed from the projected form's by a median of 21%, and had the other sign for 6."}, "notes": ["The anisotropy field is 2K/M, the magnetic hardness is √(K/μ₀M²), and the bound on the energy product is for a coercivity as large as that field.", "The anisotropy is for 0 K, and includes the dipolar energy. We haven't tested the orbital moments against measurements.", "An element's sites are numbered as they come in the structure.", "The remaining notes are on the crystal's structure and ground state.", "In our tests on oxides, the gap in r²SCAN with a U missed measured ones by 0.5 eV on average, and was about as often too wide as too narrow.", "r²SCAN+U can choose the wrong magnetic order, or give one to a crystal that really has none."], "caution": "Some of these results are doubtful; see the notes after them.", "values": {"anisotropy_constant_MJ_per_m3": 0.45, "anisotropy_energy_meV_per_magnetic_atom": 0.25, "easy_axis": "[0.59 1 0.27]", "hard_axis": "[1 −0.34 0.10]", "direction_is_clear_of_the_known_error": null, "anisotropy_field_T": 2.1, "magnetic_hardness_parameter": 1.43, "bound_on_the_energy_product_kJ_per_m3": 55, "spin_magnetisation_T": 0.53, "orbital_moments_μB": {"spins along [0.59 1 0.27]": {"Mn1": -0.017, "Mn2": -0.019}, "spins along [0.15 0.11 1]": {"Mn1": -0.012, "Mn2": -0.01}}}, "structure": {"cell": {"a": 5.129, "b": 5.35, "c": 7.379, "alpha": 107.37, "beta": 108.01, "gamma": 98.68}, "sites": [["Mg", "1a", 0, 0, 0], ["Mn", "1a", 0.4582, 0.7476, 0.176], ["Mn", "1a", 0.9547, 0.2608, 0.6555], ["P", "1a", 0.366, 0.3091, 0.406], ["P", "1a", 0.5506, 0.2154, 0.9289], ["O", "1a", 0.2215, 0.1121, 0.8232], ["O", "1a", 0.2341, 0.3904, 0.5662], ["O", "1a", 0.2588, 0.4124, 0.2312], ["O", "1a", 0.2628, 0.9926, 0.288], ["O", "1a", 0.6379, 0.5255, 0.0303], ["O", "1a", 0.6505, 0.0648, 0.0733], ["O", "1a", 0.6899, 0.4105, 0.5136], ["O", "1a", 0.71, 0.1318, 0.7821], ["F", "1a", 0.12, 0.6569, 0.927], ["F", "1a", 0.7788, 0.887, 0.4146]], "relaxed_in": "r²SCAN+U (U = 1.7 eV on Mn)", "starting_structure": "a calculated one from the Materials Project"}, "ground_state": {"method": "r²SCAN+U", "program": "dft", "energy_above_hull_meV_per_atom": 74, "magnetic_order": "ferromagnetic"}, "notes_on_the_results": {"notes": ["These values may be far off, even in sign, since it is an insulator whose Mn has 4 of one spin's d orbitals, and none of the other's, over 80% full.", "Spin–orbit coupling is added to the collinear state by second variation. In r²SCAN the spin moments within atomic spheres are Mn1 3.28, Mn2 3.26, O3 0.04, F1 0.04, F2 0.08 μB. This calculation leaves out the U, so its moments and gap differ from the ground state's. Without spin–orbit coupling, and on a rough k-mesh, the gap is about 1.2 eV.", "The easiest direction comes out as [0.59 1 0.27]. Spins along [0.15 0.11 1] cost 0.248 meV per magnetic atom more, and along [1 −0.34 0.10], the hardest, 0.475. The barrier between the first two is K = 0.45 MJ/m³. In our tests on insulators semilocal functionals have missed by as much as this K, so which direction is easiest is in some doubt.", "In meV per magnetic atom, the energy along [0.15 0.11 1] less that along [0.59 1 0.27] is made of +0.244 from spin–orbit coupling in second variation and +0.004 from the dipolar fields between the atoms (without a sample's shape). Half the change in each element's spin–orbit energy is Mg +0.000, Mn +0.255, P +0.001, O −0.008, F −0.003. That splits what two elements cause together equally between them, and would add up to the first part if second order were exact.", "Orbital moments are means over a site's atoms, projected on orthogonalised (Löwdin) atomic orbitals, in second variation, and positive where parallel to the atom's spin.", "The dipolar part is summed over the spin density of the run without spin–orbit coupling. It leaves out each atom's field on itself, taking an atom to be all the points that lie nearest to it. With touching spheres as the atoms, it would be +0.010 meV per magnetic atom, in place of +0.004.", "In its projected form, r²SCAN sees the spin density only along the direction that is being tested, so a tilt of the spins away from that direction has no exchange field. Symmetry lets the spins cant when they lie along some of these directions. The projected form leaves out the energy of that canting, which can exceed the whole anisotropy, and reverse its sign. Second variation in the multicollinear form, which includes canting but can also give an ion a false anisotropy, above all one of spin ½, would make the whole energy along [0.15 0.11 1] less that along [0.59 1 0.27] +0.262 meV per magnetic atom, in place of +0.248.", "The finest k-mesh has 480 points, with a smearing of 0.05 eV. The directions are compared by their free energies at that smearing. The PAW data and the cutoff, of 627 eV, are the defaults of the DFT code.", "The remaining notes are on the crystal's structure and ground state.", "Another structure of this formula, one from the Materials Project in space group P-1, lies 18 meV per atom below the crystal."]}, "run_times": {"this_property": ["r²SCAN single point (15 atoms, 60 k-points, spin-polarised): 24 s on 4 vCPUs (Intel Xeon).", "NumPy and SciPy, dipolar sum over the spin density: 8 s on 4 vCPUs (Intel Xeon).", "r²SCAN single point with force-theorem magnetic anisotropy, continued from the converged state, 2 runs (15 atoms, 60 k-points, 480-point k-mesh for the non-self-consistent bands, spin-polarised): 5.3 to 7.4 min each on 4 vCPUs (Intel Xeon).", "Together these used 53 vCPU-minutes."]}}